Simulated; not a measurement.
{"formula": "RbNa3Li12Si4O16", "space_group": "I4/m", "property": "orbital make-up of the electronic states", "method": {"name": "r²SCAN, with Löwdin's projections of the states", "program": "our DFT code", "known_error": "In our tests on 61 crystals, our DFT code and VASP agreed within 0.05 eV on a centre and 1 point on a share nine times in ten, but another choice of orbitals often changes a share by 10 to 60% of itself, and typically moves a centre by 0.1 eV, or by 0.3 for an early metal's d and 0.7 for a metal's p."}, "notes": ["Our DFT code projects the states on free atoms' orbitals, made orthogonal by Löwdin's method, and our own script averages over energy, so counts and shares are approximate.", "A shell's centre is the mean energy of the middle 80% of its filled states, over all its element's atoms, and its marks are the means around their 10% and 90% points. Its count includes its share of the bonds, so a formally empty shell has one too.", "What a shell has below the lowest energy that is counted, as in the 2s bands of N, O and F, is left out, so its count can be short.", "Energies are from the valence-band top, and states are counted down to −12 eV, or −17 for Rb 4p. A shell may have gaps between its marks, so its centre is a mean and needn't be a level. Weight in a distant band can pull a mark far out, and the centre too.", "The shares of the highest filled and the lowest empty state are means over any states that are degenerate with them. Those within 0.3 eV can differ, since a flatter band nearby can outweigh that state.", "These states are calculated without spin–orbit coupling, which would split Rb 4p.", "The remaining notes are on the crystal's structure and ground state.", "The gap in r²SCAN is typically 20 to 30% too narrow, by our tests."], "caution": "Some of these results are doubtful; see the notes after them.", "structure": {"cell": {"a": 10.843, "c": 6.285}, "sites": [["Rb", "2a", 0, 0, 0], ["Na", "2b", 0, 0, 0.5], ["Na", "4d", 0, 0.5, 0.25], ["Li", "8h", 0.0733, 0.2851, 0], ["Li", "16i", 0.1071, 0.7658, 0.256], ["Si", "8h", 0.2197, 0.5748, 0], ["O", "8h", 0.1067, 0.6739, 0], ["O", "8h", 0.161, 0.4347, 0], ["O", "16i", 0.084, 0.1964, 0.2837]], "relaxed_in": "r²SCAN", "starting_structure": "a calculated one from the Materials Project"}, "values": {"filled_shells": {"Rb 4p": {"electrons_per_atom": 5.9, "centre_eV": -9.25, "lower_mark_eV": -9.3, "upper_mark_eV": -8.8}, "Si 3p": {"electrons_per_atom": 0.9, "centre_eV": -3.47, "lower_mark_eV": -3.9, "upper_mark_eV": -2.5}, "O 2p": {"electrons_per_atom": 5.3, "centre_eV": -1.87, "lower_mark_eV": -4.2, "upper_mark_eV": -0.4}}, "shares_within_0.3_eV_of_the_valence_band_top_percent": {"O 2p": 98, "the rest": 2}, "shares_within_0.3_eV_of_the_conduction_band_bottom_percent": {"O 2p": 3, "Si 3p": 1, "the rest": 96}, "shares_of_the_highest_filled_state_percent": {"O 2p": 99, "the rest": 1}, "shares_of_the_lowest_empty_state_percent": {"O 2p": 1, "the rest": 99}}, "ground_state": {"method": "r²SCAN", "program": "our DFT code", "energy_above_hull_meV_per_atom": 0, "magnetic_order": "none"}, "notes_on_the_results": {"notes": ["The highest energy at which Rb 4p holds most of the states is −9.18 eV, and the next band begins 3.65 eV above that.", "The rest of the states lies in shells that aren't named, such as most elements' outer s, or in no orbital, as between the atoms. At the conduction-band bottom it is so large that the named shells are a poor description. Most metals' empty p shells aren't projected on, so their neighbours' counts and shares take in part of that weight."]}, "run_times": {"this_property": ["Our DFT code, r²SCAN single point with density of states (36 atoms, 5×5×5 k-mesh, 10×10×10 k-mesh for the density of states): 47 s on 16 vCPUs (AMD EPYC)."]}}